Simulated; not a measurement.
{"formula": "CoP3", "space_group": "Im-3", "property": "plasma frequency and Fermi velocity", "method": {"name": "r²SCAN", "program": "The DFT code and BoltzTraP2 26.3.1", "known_error": "In our tests on 28 metals, its plasma frequencies missed the measured ones by 13% in the median and were mostly too high, most of all in the magnets Fe and FeSn, at 1.7 and 2.6 times the measured."}, "caution": "Some of these results are doubtful; see the notes after them.", "values": {"plasma_frequency_eV": null, "rms_fermi_velocity_1e5_m_per_s": null, "resistivity_times_mean_free_path_1e-16_ohm_m2": null}, "structure": {"cell": {"a": 7.69}, "sites": [["Co", "8c", 0.25, 0.25, 0.25], ["P", "24g", 0, 0.1455, 0.3479]], "relaxed_in": "r²SCAN", "starting_structure": "a measured one from the Crystallography Open Database"}, "measured": ["The measured optical gap is 0.45 eV, at an unstated temperature, taken here to be of the form with space group Im-3 (quoted by Llunell et al., Physical Review B, 1996).", "A measured optical gap includes the effect of vibrations, which usually narrow it, by as much as 1 eV in the widest gaps. The exciton's binding lowers it too, and only some calculations include that. It can lie above a calculated one where the gap is indirect or forbidden, or where it is read from a Tauc plot, which depends on the kind of transition that is assumed."], "ground_state": {"method": "r²SCAN", "program": "dft", "energy_above_hull_meV_per_atom": 0, "magnetic_order": "none"}, "notes_on_the_results": {"notes": ["A gap has been measured in this crystal, though the bands that are used here have none. So it may really be no metal, and the results hold only for the calculated state.", "BoltzTraP2 interpolated the bands from 347 irreducible k-points. The sums over the Fermi surface are at 300 K, without spin–orbit coupling. The plasma frequency is Drude's, unscreened. All electrons are taken to have one mean free path λ, which isn't calculated. Correlations that make electrons heavier are left out. The figures below failed a check, so they are only a guide, and aren't given as values.", "The plasma frequency is 0.38 eV in all directions. The root-mean-square velocity is 2.57 × 10⁵ m/s.", "The resistivity times λ is 1200 × 10⁻¹⁶ Ω m² in all directions. A product of over 999 isn't given as a value, since it is only rough, and the k-mesh's noise can make it far too low.", "With under 0.02 states per eV and atom at the Fermi level the sums are unsure, since the k-meshes may miss or misjudge such small pockets of carriers.", "The remaining notes are on the crystal's structure and ground state.", "The ground state's bands, in r²SCAN, touch or overlap only slightly, and that functional can close a real gap."]}, "run_times": {"this_property": ["r²SCAN single point with band energies (16 atoms, 6×6×6 k-mesh, bands at 24 k-points): 6 s on 4 vCPUs (AMD EPYC).", "r²SCAN single point with band energies, 6 runs (16 atoms, 6×6×6 k-mesh): from 4 s (bands at 57 k-points) to 17 s (bands at 320 k-points) on 16 vCPUs, summing to 67 s.", "BoltzTraP2, band interpolation and Boltzmann transport, 4 runs (16 atoms, 4 bands): from 3 s (24 irreducible k-points) to 4 s (347 irreducible k-points) on 4 vCPUs (AMD EPYC), summing to 13 s.", "Together these used 19 vCPU-minutes."]}}